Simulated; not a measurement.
{"formula": "Sr2NiAuSn4", "space_group": "Amm2", "property": "relaxed structure and formation energy", "method": {"name": "r²SCAN", "program": "dft", "known_error": "On alloys and other crystals with few anions or none in our tests, it missed measured formation enthalpies by 0.05 eV per atom and volumes by 1.5% on average. Its competing phases and elements may have used any of our builds. Put on one zero, their energies agreed within 0.13 meV per atom in nine of ten, but about one magnetic run in fifty ended in another state."}, "notes": ["A learned potential took the relaxation's first steps, and DFT finished it. No distortion of lower symmetry was looked for, except any that an order of spins or orbitals brings, so the crystal may be unstable against one.", "The values with spin–orbit coupling rest on a further run, with no atom moved. All the others leave it out.", "The hull is built from a list of measured and predicted phases of these elements, in the same method. Most of those were relaxed by a learned potential and then loosely by DFT, which in a few left the potential's cell as it was.", "In our tests the cohesive energies of 22 transition metals missed by 0.4 eV per atom on average, and a compound carries its elements' errors in proportion.", "The states at the Fermi level are averaged over about 0.1 eV.", "A label such as Sr1 counts that element's sites, in the structure's order.", "Our list of phases has no other structure of this formula, so none was compared.", "r²SCAN puts grey tin, the reference for Sn, about 0.1 eV per atom too far below white tin, the metal (against the real difference in Mehl et al., arXiv:2010.07168). So a metal's formation energy can be about 0.1 eV too high for each Sn atom, as our fit to measured intermetallics also finds, with a wide scatter. That changes its energy above the hull only where elemental Sn is a competing phase."], "values": {"formation_energy_eV_per_atom": -0.57, "energy_above_hull_meV_per_atom": 15, "cohesive_energy_eV_per_atom": 3.66, "band_gap_eV": 0.0, "states_at_fermi_level_per_eV_per_atom": 0.37, "unenhanced_sommerfeld_coefficient_mJ_per_K2_per_mol_of_atoms": 0.87, "density_g_per_cm3": 7.26, "volume_Å3_per_atom": 25.9, "magnetic_order": "none", "formation_energy_with_spin_orbit_eV_per_atom": -0.576, "band_gap_with_spin_orbit_eV": 0.0, "states_at_fermi_level_with_spin_orbit_per_eV_per_atom": 0.37, "dimensions_of_bonding": 3, "is_polar": true, "nearest_neighbours_Å": {"Ni–Sn": 2.53, "Au–Sn": 2.68, "Sr–Sn": 3.44, "Sr–Au": 3.48}, "neighbours": {"Sr1": "4 Au at 3.48 Å and 10 Sn at 3.57 to 3.92 Å", "Sr2": "10 Sn at 3.44 to 3.63 Å and 4 Ni at 3.56 Å", "Ni": "5 Sn (1 at 2.53, 2 at 2.58 and 2 at 2.62 Å) and 4 Sr at 3.56 Å", "Au": "5 Sn (1 at 2.68, 2 at 2.82 and 2 at 2.86 Å) and 4 Sr at 3.48 Å", "Sn1 and Sn4": "2 Ni at 2.58 to 2.62 Å, 2 Au at 2.82 to 2.86 Å, 4 Sn at 3.26 Å and 4 Sr at 3.49 to 3.69 Å [distorted cuboctahedron]", "Sn2": "1 Ni at 2.53 Å, 2 Sn at 2.84 Å and 6 Sr (4 at 3.44 and 2 at 3.92 Å)", "Sn3": "1 Au at 2.68 Å, 2 Sn at 2.84 Å and 6 Sr (4 at 3.57 and 2 at 3.63 Å)"}, "lowest_mixture_of_other_formulas": [{"formula": "SrSn2", "space_group": "P6_3mc", "share_of_atoms": 0.375, "formation_energy_eV_per_atom": -0.604, "structure_is_by_analogy": true}, {"formula": "SrAuSn", "space_group": "Pnma", "share_of_atoms": 0.375, "formation_energy_eV_per_atom": -0.815, "structure_is_from": "the Materials Project"}, {"formula": "NiSn", "space_group": "P6_3/mmc", "share_of_atoms": 0.25, "formation_energy_eV_per_atom": -0.21}], "energy_above_that_mixture_meV_per_atom": 15}, "structure": {"cell": {"a": 4.563, "b": 4.648, "c": 19.539}, "sites": [["Sr", "2a", 0, 0, 0], ["Sr", "2b", 0.5, 0, 0.2177], ["Ni", "2a", 0, 0, 0.791], ["Au", "2b", 0.5, 0, 0.438], ["Sn", "2a", 0, 0, 0.3531], ["Sn", "2a", 0, 0, 0.6614], ["Sn", "2b", 0.5, 0, 0.575], ["Sn", "2b", 0.5, 0, 0.8531]], "relaxed_in": "r²SCAN", "before_relaxation": {"source": "a calculated one from the Open Quantum Materials Database", "space_group": "Amm2", "cell": {"a": 4.617, "b": 4.656, "c": 19.705}, "sites": [["Sr", "2a", 0, 0, 0], ["Sr", "2b", 0.5, 0, 0.2184], ["Ni", "2a", 0, 0, 0.7902], ["Au", "2b", 0.5, 0, 0.4382], ["Sn", "2a", 0, 0, 0.3529], ["Sn", "2a", 0, 0, 0.6613], ["Sn", "2b", 0.5, 0, 0.5751], ["Sn", "2b", 0.5, 0, 0.852]]}}, "notes_on_the_results": {"notes": ["The formation energy is relative to fcc Sr (ferromagnetic in r²SCAN, unlike the real metal; the moments lower that metal by about 8 meV per Sr atom), ferromagnetic fcc Ni, fcc Au and grey Sn.", "No lower state came from starting with parallel or opposed spins."]}, "run_times": {"relaxation_and_ground_state": ["The learned potential PET-OMat, first guess at the structure, which DFT may not use (8 atoms): 12 s on 4 vCPUs (AMD EPYC).", "r²SCAN single point, 7 runs (8 atoms): from 15 s (160 k-points, light settings) to 35 s (448 k-points) on 4 vCPUs (AMD EPYC), summing to 2.6 min.", "r²SCAN single point, 4 runs (16 atoms, spin-polarised, light settings): from 23 s (80 k-points) to 32 s (98 k-points) on 16 vCPUs (AMD EPYC), summing to 1.7 min.", "r²SCAN relaxation, 2 runs (8 atoms, 5 steps): 13 s (216 k-points) and 27 s (448 k-points) on 16 vCPUs (AMD EPYC).", "r²SCAN single point with band energies (8 atoms, 280 k-points, bands at 194 k-points): 20 s on 16 vCPUs (AMD EPYC).", "r²SCAN single point with density of states (8 atoms, 100 k-points, 800-point k-mesh for the density of states): 14 s on 16 vCPUs (AMD EPYC).", "r²SCAN+SOC single point with density of states (8 atoms, 100 k-points, 800-point k-mesh for the density of states): 48 s on 16 vCPUs (AMD EPYC).", "Together these used 71 vCPU-minutes."]}}